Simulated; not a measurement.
{"what": "Modifying a surface, as before an etch: added HBr, on bare α-Al₂O₃(0001)", "coverage": "4 HBr molecules in the cell, which is 2.9 per nm², or 4/7 for each (1×1) cell of the unreconstructed face", "series": "The coverage changes, through 1, 4, 7, 10 and 14 in the cell.", "method": "Plane-wave PAW DFT in our DFT code, with a smooth cutoff centred on 570 eV, a Γ-centred 2×2 mesh, a dipole correction, and Gaussian smearing of 0.02 eV, extrapolated to zero. Slabs and gases were relaxed in r²SCAN+rVV10. RPBE, rev-vdW-DF2 and HSE06 are single points on the r²SCAN+rVV10 structures and lattice, and of those only rev-vdW-DF2 has dispersion. The cell keeps the untreated lattice, so a modified layer can be strained. Energies have no zero-point, thermal or spin–orbit terms, and none is a barrier. Each slab's energy had a search for lower electronic states, spin-polarised ones included (a lighter one in HSE06). Each gas is the lowest of a few shapes, in each functional's own lowest spin, which needn't be the measured ground state.", "starting_surface": "Al₅₆O₈₄, over 137.0 Å². The slab was cut from the bulk crystal, with 4 Al–O₃–Al layers, of which the lowest is held. Its back is bare and relaxed.", "search": "Basin hopping with short anneals, on the learned potentials PET-MAD-XS and PET-MAD-S (1.6), which have no spin, tried 7,880 structures, with the added atoms on the surface, in its bonds and beneath it. The lowest structures at a lower coverage (repeated at other sites) and with other added elements were also tried here, first on a learned potential. The surface's own atoms could move, but none was added or lost. A structure didn't count if a molecule had come off (but for a hydride that hydrogen bonds hold), if two like added atoms had bonded, if one lay among the held atoms, or if it stood over 6 Å above the starting top. DFT calculated 16 of them and relaxed 14, with PET-MAD-S choosing the optimiser's steps. The lowest in this cell needn't be the real surface's form, nor one that it can reach.", "known_errors": "This surface's values haven't been checked against measurements. On elemental metals, r²SCAN+rVV10 overbound 14 measured adatoms by a mean 12% of their bonds (0.41 eV), and RPBE erred by 5%. Against nine measured enthalpies of reactions among main-group gases, the bare electronic energies were off by a mean 2% (0.16 eV) in r²SCAN+rVV10, 8% in RPBE, 5% in rev-vdW-DF2 and 2% in HSE06. Against four of tungsten's fluorides, which also lack spin–orbit coupling, r²SCAN+rVV10 overbound by a mean 7% (0.9 eV). Removal energies haven't been checked against measurements, and aren't etch rates. They can jump by several eV between coverages, with how well the hole heals. Of about 1,600 whose remaining atoms another calculation also reached, a fifth were over 10% lower with the rest in its lowest known form. RPBE's removal energies can be far below the others'. In one test each on Si, TiN and HfO₂, relaxing the slabs in RPBE at its own volume raised them by 1, 5 and 19% (up to 0.65 eV), which closed under a fifth of that difference. A second search, twice as hard and from another seed, ended over 0.05 eV a cell above or below the first in 3 of 78 plain overlayers, and in 33 of 76 rebuilt layers. Those 33 differed by a median 3% of the mean reaction energy (0.04 eV), and four by over 10%. On the same structures and one k-point, VASP differed from our DFT code by a mean 0.7% in both 173 reaction energies (0.01 eV) and 100 removal energies (0.03 eV).", "lowest_structure_in_r²SCAN+rVV10": "The added atoms lie on the surface, and break none of its back bonds. Still whole: 0 of the 4 HBr. New bonds among the surface's own atoms: 3 Al–O.", "reaction_energies_eV (negative is downhill)": [{"reaction": "HBr(g) → HBr(surface, split or whole)", "mean_from_the_starting_surface": {"r²SCAN+rVV10": -2.19, "RPBE": -1.71, "rev-vdW-DF2": -2.01, "HSE06": -1.95}, "methods_on_its_sign": "they agree", "mean_from_1_to_4_in_the_cell": {"r²SCAN+rVV10": -2.17, "RPBE": -1.68, "rev-vdW-DF2": -2.0, "HSE06": -1.92}}], "taking_off_an_atom": {"about": "The energy to take one atom of the surface into the gas, alone or with ligands from within 5 Å. PET-MAD-S ranked up to 12 unlike atoms that have enough within that reach, mostly with only their own and the nearest others, and DFT relaxed what the easiest of those left behind. That had no further search, so each value is an upper bound on its reaction's energy in this cell. A lone atom was taken from a modified site. Bonds and moves are net changes, since a like atom can drop into the hole. Only these products were tried.", "from_this_surface": [{"leaves_as": "AlBr₃(g)", "its_unpaired_electrons_in_r²SCAN+rVV10": 0, "energy_eV": {"r²SCAN+rVV10": 7.36, "RPBE": 6.1, "rev-vdW-DF2": 7.09, "HSE06": 6.44}, "methods_on_the_sign": "they agree", "bonds_cut": {"Al–O": 6, "Al–Br": 3}, "net_bonds_gained_by_the_rest": {"Al–O": 3}, "its_ligands": "It had none of its 3 ligands, and took 3 from other atoms.", "atoms_tried": 1, "largest_move_of_the_rest_Å": 1.3}, {"leaves_as": "H₂O(g)", "its_unpaired_electrons_in_r²SCAN+rVV10": 0, "energy_eV": {"r²SCAN+rVV10": 2.97, "RPBE": 1.65, "rev-vdW-DF2": 2.6, "HSE06": 2.44}, "methods_on_the_sign": "they agree", "bonds_cut": {"Al–O": 3, "O–H": 2}, "net_bonds_gained_by_the_rest": {"Al–O": 1}, "its_ligands": "It had none of its 2 ligands, and took 2 from other atoms.", "atoms_tried": 12, "largest_move_of_the_rest_Å": 1.41}]}, "the_modified_layer": {"about": "All in r²SCAN+rVV10, as means over each group. For the surface's own atoms, two numbers are the values before and after the modification. Bonds are judged by distance. A back bond joins two of the starting surface's atoms, other than H and terminal groups, and counts as broken once it's 25% longer or another atom has gone into it. ICOHP (more negative for a stronger covalent bond, and not a bond energy) and the bond order ICOBI come from our DFT code's own, still provisional projection, and compare only between bonds of the same elements. Bader's charges are left out where their basins are in doubt. Löwdin's depend on the projection, and show only trends.", "added_atoms": [{"atoms": "4 Br, bonded to 1 Al", "height_over_those_Å": 2.24, "Bader_charge_e": -0.81, "Löwdin_charge_e": -0.26, "Br–Al": {"length_Å": 2.258, "ICOHP_eV": -7.34, "ICOBI": 0.96}}, {"atoms": "4 H, bonded to 1 O", "height_over_those_Å": 0.78, "Bader_charge_e": 0.63, "Löwdin_charge_e": 0.43, "H–O": {"length_Å": 0.973, "ICOHP_eV": -8.96, "ICOBI": 0.76}}], "lowest_and_highest_added_atom_over_the_starting_top_Å": [0.73, 2.83], "mean_distance_to_the_nearest_like_added_atom_Å": {"H": 3.71, "Br": 4.64}, "the_surface's_atoms": [{"atoms": "4 Al, bonded to 1 Br of the added atoms", "rise_Å": 0.57, "Bader_charge_e": [2.55, 2.54], "change_of_Löwdin_charge_e": -0.26, "back_bonds_an_atom": {"before": 3.0, "kept": 3.0}, "kept_back_bonds": {"to": "O", "length_Å": [1.687, 1.787], "ICOHP_eV": [-6.94, -5.56], "ICOBI": [0.701, 0.527]}}, {"atoms": "4 O, bonded to 1 H of the added atoms", "rise_Å": 0.11, "Bader_charge_e": [-1.71, -1.53], "change_of_Löwdin_charge_e": 0.16, "back_bonds_an_atom": {"before": 3.0, "kept": 3.0}, "kept_back_bonds": {"to": "Al", "length_Å": [1.791, 1.961], "ICOHP_eV": [-5.83, -4.01], "ICOBI": [0.517, 0.342]}}], "broken_back_bonds_in_the_cell": 0}, "levels_eV": {"about": "The edges are the highest filled and lowest empty levels on the mesh, from the vacuum over the top face. The whole slab's are often states of its untreated back, so the upper half's take only levels with a third or more of their weight above about the starting slab's middle, and can jump by 1 eV or more as a level crosses that share. They are a thin slab's, which may be surface states, and aren't the bulk's ionisation energy or electron affinity.", "edges": {"r²SCAN+rVV10": {"before": {"whole_slab": [-6.65, -1.29], "upper_half": [-6.65, -1.29]}, "after": {"whole_slab": [-7.62, -3.19], "upper_half": [-7.62, -2.74]}}, "HSE06": {"before": {"whole_slab": [-7.37, -1.19], "upper_half": [-7.37, -1.19]}, "after": {"whole_slab": [-8.15, -3.14], "upper_half": [-8.15, -2.58]}}}, "rise_of_the_vacuum_level_over_the_held_atoms'_potential": {"r²SCAN+rVV10": 1.98, "RPBE": 1.94, "rev-vdW-DF2": 1.84, "HSE06": 2.03}}, "other_structures": {"others_that_r²SCAN+rVV10_relaxed_to_within_0.01_to_0.2_eV_a_cell": 7, "some_with_other_sites_or_bonds (which needn't be the next lowest)": [{"r²SCAN+rVV10_energy_above_this_one_eV_a_cell": 0.41, "added_atoms": "4 Br bonded to 1 Al; 4 H bonded to 1 O. Broken bonds of the surface's own: 1. New ones: 4."}]}, "structure": {"about": "Relaxed in r²SCAN+rVV10, in Cartesian Å, and without its 63 deepest atoms.", "cell": [[12.576, 0.0, 0.0], [-6.288, 10.891, 0.0], [0.0, 0.0, 26.0]], "added": ["Br -4.46 8.82 11.60", "Br 4.47 5.79 11.59", "Br 5.45 0.96 11.57", "Br 0.91 2.38 11.55", "H 1.72 0.05 9.54", "H 4.33 7.87 9.52", "H 7.34 0.07 9.50", "H 11.67 1.35 9.50"], "others": ["Al -4.46 8.61 9.35", "Al 4.50 5.53 9.34", "Al 5.22 1.10 9.33", "Al 1.04 2.71 9.31", "Al -0.04 7.26 8.88", "Al 8.98 4.17 8.87", "O -4.75 10.39 8.76", "O 4.21 7.31 8.74", "O -0.34 1.53 8.73", "O 6.91 0.47 8.72", "O 7.69 3.10 8.64", "O 1.53 6.67 8.64", "O 8.68 5.81 8.63", "O -1.32 6.18 8.63", "O -2.04 3.55 8.62", "O -0.29 8.91 8.62", "O 3.21 4.64 8.59", "O 0.63 4.21 8.59", "O 6.81 7.77 8.59", "O 5.15 9.78 8.58", "O 2.28 9.32 8.58", "O 6.00 5.12 8.58", "O -2.97 8.24 8.58", "O 5.10 2.65 8.57", "O 4.09 0.02 8.57", "O 9.62 1.12 8.57", "O 2.42 1.98 8.55", "Al 3.58 10.36 8.09", "Al -1.84 9.36 7.78", "Al -0.88 4.66 7.77", "Al 7.15 6.22 7.77", "Al 2.64 7.75 7.77", "Al 8.08 1.61 7.76", "Al -6.25 10.85 7.75", "Al 3.59 3.12 7.74", "Al 1.81 5.15 7.51", "Al 6.24 3.64 7.51", "Al -2.72 6.76 7.48", "Al 5.49 8.31 7.44", "Al 0.85 9.77 7.41", "Al 10.72 2.14 7.40", "Al 2.77 0.57 7.39", "O 3.83 8.84 6.58", "O 8.43 0.05 6.56", "O 11.12 0.46 6.55", "O 1.08 0.95 6.52", "O 3.00 6.38 6.51", "O 6.72 1.99 6.50", "O -2.30 5.14 6.48", "O 7.45 4.77 6.47", "O 0.21 5.62 6.47", "O -0.64 3.19 6.47", "O 6.61 9.47 6.47", "O -1.52 7.89 6.47", "O -0.66 10.30 6.46", "O 5.78 6.74 6.46", "O -3.19 9.85 6.46", "O 8.29 7.17 6.44", "O 2.21 3.61 6.44", "O 1.30 8.24 6.44", "O 9.18 2.53 6.44", "O 4.71 4.06 6.44", "O 3.86 1.68 6.41", "Al 4.50 5.70 5.63", "Al 0.91 2.61 5.63", "Al 5.39 1.04 5.61", "Al -4.45 8.80 5.61", "Al -0.03 7.23 5.59", "Al 8.96 4.18 5.59", "Al 3.59 10.37 5.49", "Al -0.91 4.66 5.18", "Al 7.18 6.23 5.18", "Al -1.78 9.33 5.18", "Al 2.67 7.74 5.16", "Al 3.60 3.12 5.16", "Al 8.07 1.59 5.16", "Al -6.25 10.88 5.16"]}, "run_times": ["r²SCAN+rVV10 relaxation of the starting surface in our DFT code, with other functionals' single points (140 atoms): 652 s on 16 vCPUs (AMD EPYC).", "r²SCAN+rVV10 relaxations of a gas in our DFT code, with other functionals' single points, 3 runs (2 to 4 atoms): 55 to 800 s each on 8 vCPUs (AMD EPYC).", "relaxations with the treatment undone, on the learned potential PET-MAD-S (1.6): 120 s on 16 vCPUs (AMD EPYC 9755).", "HSE06 single points in our DFT code, from r²SCAN+rVV10's states (140 atoms): 32 s on one H200.", "basin hopping on the learned potentials PET-MAD-XS and PET-MAD-S (1.6), 2 runs (148 atoms): 3,067 to 3,568 s each on 16 vCPUs (AMD EPYC, Intel Xeon).", "r²SCAN+rVV10 relaxations of a coverage's candidates in our DFT code, with other functionals' single points (148 atoms): 4,190 s on 16 vCPUs (Intel Xeon).", "relaxations with a learned potential, and not DFT, 4 runs (148 atoms): 2 s each on one shared H100.", "r²SCAN+rVV10 relaxations of the surfaces that products leave behind, in our DFT code, with other functionals' single points (145 atoms): 6,257 s on 16 vCPUs (Intel Xeon).", "HSE06 single points in our DFT code, from r²SCAN+rVV10's states (148 atoms): 1,349 s on 32 vCPUs (AMD EPYC)."]}